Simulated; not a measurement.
{"formula": "NiO", "space_group": "Fm-3m", "property": "the electronic and static permittivities, Born charges and optical vibrations at Γ", "method": {"name": "the dielectric response, starting from the crystal as relaxed in r²SCAN+U (U = 2.4 eV on Ni)", "program": "our DFT code", "run_in": "r²SCAN+U, with HSE06's ε∞", "as_run": ["Our DFT code calculated the vibrations at Γ and the Born charges in r²SCAN+U, from the forces and the Berry phases with atoms moved, for the relaxed crystal, in its magnetic order and averaged over that order's domains. Perturbation theory here doesn't take that functional with spin, so the electronic permittivity is HSE06's, on the same structure. In our tests HSE06's electronic permittivity was 5% below the measured one in MnO, and 7 to 25% below PBEsol+U's in four oxides."], "by_quantity": ["birefringence: HSE06, on the structure from r²SCAN+U, of the electrons alone, at long wavelengths; in size", "electronic permittivity: HSE06, on the structure from r²SCAN+U", "refractive index: HSE06, on the structure from r²SCAN+U, of the electrons alone, at long wavelengths"], "in_general": "Perturbation theory gives the electronic permittivity and, except in most magnets, the Born charges. Where it can't take the ground state's functional, another stands in. Harmonic vibrations give the ions' part. Against measurements, r²SCAN's electronic permittivity was typically 5% off (HSE06's 2%), at worst 31% high or 66% low, and the top frequency 3%. Across 120 crystals, r²SCAN's static permittivity was typically 4% off below 20, and 21% above. Our DFT code gives the electrons' response and force constants. A repeat uses VASP. Our own scripts take slopes where runs give only forces or Berry phases, impose symmetry and sum rules, find the modes, and apply Gonze and Lee's formulas."}, "notes": ["Our DFT code calculated the vibrations at Γ and the Born charges in r²SCAN+U, from the forces and the Berry phases with atoms moved, for the relaxed crystal, in its magnetic order and averaged over that order's domains. Perturbation theory here doesn't take that functional with spin, so the electronic permittivity is HSE06's, on the same structure. In our tests HSE06's electronic permittivity was 5% below the measured one in MnO, and 7 to 25% below PBEsol+U's in four oxides."], "values": {"electronic_permittivity": "5.11 (in HSE06, on the structure from r²SCAN+U)", "static_permittivity": 11.8, "refractive_index": "2.26 (in HSE06, on the structure from r²SCAN+U)", "birefringence": "0 (in HSE06, on the structure from r²SCAN+U)", "lowest_optical_vibration_at_Γ_in_cm⁻¹": "390 (in r²SCAN+U)", "highest_vibration_at_Γ_without_the_longitudinal_shift_in_cm⁻¹": "390 (in r²SCAN+U)", "highest_vibration_at_Γ_with_the_longitudinal_shift_in_cm⁻¹": 593}, "structure": {"cell": {"a": 4.183}, "sites": [["Ni", "4a", 0, 0, 0], ["O", "4b", 0.5, 0.5, 0.5]], "relaxed_in": "r²SCAN+U (U = 2.4 eV on Ni)", "starting_structure": "a measured one from the Crystallography Open Database"}, "notes_on_the_results": {"notes": ["Electronic permittivity ε∞, with the ions held: 5.11. Well below the gap and above the vibrations, the mean gives a refractive index of 2.260.", "Born charges in e, as means over directions: Ni +2.19, O −2.19.", "Static permittivity, with the ions free and the cell held: 11.8. The ions' part comes from the vibration at 390 cm⁻¹, whose kinetic energy is 79% O and 21% Ni.", "Optical vibrations at Γ, without the longitudinal shift, in cm⁻¹: 390* (×3). Those marked * are infrared-active. With the field that a long polar wave brings, the highest frequency in any direction is 593 cm⁻¹.", "For comparison, the crystal was relaxed again and calculated wholly in PBEsol, with a U of 6.2 eV on Ni. Its volume there is 0.2% smaller. That gives a mean electronic permittivity of 5.80 and a static one of 12.7, with the lowest vibration at 384 cm⁻¹."]}, "run_times": {"this_calculation": ["Our DFT code, r²SCAN+U finite-difference Γ-point phonons with their ground state (4 atoms, 256 k-points, spin-polarised): 3.0 min on 4 vCPUs (Intel Xeon).", "Our DFT code, r²SCAN+U single point with Berry-phase polarisation, 3 runs (4 atoms, 8×8×8 k-mesh, spin-polarised): 19 to 76 s each on 4 vCPUs (Intel Xeon), summing to 2.8 min.", "Our DFT code, HSE06 single point (4 atoms, 64 k-points, spin-polarised): 27 s on 16 vCPUs (Intel Xeon).", "Our DFT code, HSE06 DFPT permittivity and Born charges with their ground state (4 atoms, 64 k-points, 256-point k-mesh for the field's response in a reduced basis, 1,568-point k-mesh for the sum of the electric susceptibility, 4×4×4 k-mesh for the exact exchange in that response, spin-polarised): 16 min on 16 vCPUs (Intel Xeon).", "Our DFT code, PBEsol+U single point, 2 runs (4 atoms, spin-polarised): 8 s (1,323 k-points) and 10 s (256 k-points) on 4 vCPUs (Intel Xeon).", "Our DFT code, PBEsol+U relaxation (4 atoms, 256 k-points, spin-polarised, 4 steps): 18 s on 4 vCPUs (Intel Xeon).", "Our DFT code, PBEsol+U single point with band energies, 2 runs (4 atoms, 1,323 k-points, spin-polarised): 10 s (bands at 24 k-points) and 13 s (bands at 155 k-points) on 4 vCPUs (Intel Xeon).", "Our DFT code, PBEsol+U DFPT Γ-point phonons, permittivity and Born charges with their ground state (4 atoms, 256 k-points, 256-point k-mesh for the field's response in a reduced basis, 1,176-point k-mesh for the sum of the electric susceptibility, spin-polarised): 2.2 min on 4 vCPUs (Intel Xeon).", "Together these used 5.1 vCPU-hours."]}}